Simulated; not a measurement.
{"formula": "Pb3O4", "space_group": "Pbam", "property": "band gap under pressure", "method": {"name": "r²SCAN, from cells of slightly less and more volume with the shape and atoms relaxed, at 0 K", "program": "dft", "known_error": "In our tests of r²SCAN on nine mostly stiff crystals without moments, the gap's dE/d ln V was on average 1.0 eV from the measured one and its dE/dP 7 meV per GPa, though a soft crystal's error per GPa can be many times that."}, "notes": ["The slopes leave out spin–orbit coupling, which can change them.", "The remaining notes are on the crystal's structure and ground state.", "The gap in r²SCAN is typically 20 to 30% too narrow, by our tests."], "caution": "The crystal's structure or ground state is in some doubt; see the notes after the results.", "structure": {"cell": {"a": 6.952, "b": 9.948, "c": 3.449}, "sites": [["Pb", "2a", 0, 0, 0], ["Pb", "4h", 0.0071, 0.3099, 0.5], ["O", "4g", 0.1495, 0.1906, 0], ["O", "4h", 0.1559, 0.9078, 0.5]], "relaxed_in": "r²SCAN", "starting_structure": "a calculated one from the Materials Project"}, "values": {"gap_slope_with_pressure_meV_per_GPa": -41.8, "gap_slope_with_log_volume_eV": 1.62, "least_direct_gap_slope_with_log_volume_eV": -1.65, "hydrostatic_bulk_modulus_GPa": 38.7}, "ground_state": {"method": "r²SCAN", "program": "dft", "energy_above_hull_meV_per_atom": 35, "band_gap_eV": 1.35, "band_gap_with_spin_orbit_eV": 1.3, "magnetic_order": "none"}, "notes_on_the_results": {"notes": ["With 2% less and more volume (steps of 0.02 in ln V), and the shape and atoms relaxed, the pressure changes by +0.85 and −0.69 GPa, which is a bulk modulus of 38.7 GPa. Each 1% of volume changes a by 0.62%, b by 0.24% and c by 0.14%.", "The r²SCAN gap changes by −34 meV when squeezed and by +31 meV when stretched, so dE/d ln V is 1.62 eV and dE/dP is −41.8 meV per GPa.", "The least direct gap changes by +29 meV when squeezed and by −36 meV when stretched, so its dE/d ln V is −1.65 eV and its dE/dP is 42.6 meV per GPa.", "The remaining notes are on the crystal's structure and ground state.", "The crystal lies 35 meV per atom above another structure of this formula, a measured one (COD 9012124) in space group P4_2/mbc."]}, "run_times": {"this_property": ["r²SCAN relaxation in a fixed cell, 8 runs (14 atoms, 162 k-points): from 5 s (1 step) to 48 s (4 steps) on 16 vCPUs, summing to 3.9 min.", "r²SCAN single point with band energies, 3 runs (14 atoms, 40 k-points, bands at 39 k-points): 8 to 9 s each on 4 vCPUs (AMD EPYC), summing to 26 s.", "Together these used 64 vCPU-minutes."]}}